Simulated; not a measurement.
{"series": "Binding of C₆H₅O⁻, to give M(II) with 1 × phenolate, at a net charge of +1", "what_changes": "the element M", "about": "These values are gathered from the members' own records, and the series may have further members that aren't given here. A pair of members is compared in the methods that have both. The methods disagree on it if two put it in opposite orders, each by more than any stated margin, and it's otherwise too close to tell if one is within that margin. Signs are counted likewise. A percentage is null where the mean size is within the margin. Agreement between methods doesn't show that they're right.", "quantities": [{"quantity": "log₁₀ K of binding, with 12 outer waters", "methods_and_checks": ["Single points in def2-TZVPD and SMD water, with any CCSD(T) in a local approximation (DLPNO) and near its basis limit, on B3LYP-D4's structures and vibrations of the lowest forms that a learned potential proposed, at 25 °C. Any CCSD(T) has ωB97M-V's outer waters. All methods share their arrangements, which scatter by about 6 kJ/mol a solute, so small differences between members may be chance. Against 553 binding constants that were measured, or follow from measured constants, ωB97M-V's values with 12 outer waters were 2.5 powers of ten off on average (50% of their mean size), with a mean error of +1.8. The other methods' average misses were: PBE0-D3(BJ) 3.3, r²SCAN-D4 2.9, CCSD(T) 2.5 (on 131). Between like-charged cases that differ only in the ion or the ligand, the 2741 changes were off by 67% of their measured mean size, and 92% of the 1754 of a power of ten or more had the right sign. Within one oxidation state, the 2708 changes were off by 67% of their measured mean size, and 92% of the 1736 of a power of ten or more had the right sign. The check of ωB97M-V, whose marks were 2 powers of ten, 50% and 85%, was missed."], "members": [{"member": "Co", "note": "[Co(H₂O)₆]²⁺ + C₆H₅O⁻ ⇌ [Co(C₆H₅O)(H₂O)₅]⁺ + H₂O.", "ωB97M-V": 2.6, "PBE0-D3(BJ)": 3.9, "r²SCAN-D4": 2.5}, {"member": "Ni", "note": "[Ni(H₂O)₆]²⁺ + C₆H₅O⁻ ⇌ [Ni(C₆H₅O)(H₂O)₅]⁺ + H₂O.", "ωB97M-V": 4.9, "PBE0-D3(BJ)": 5.3, "r²SCAN-D4": 4.7}, {"member": "Cu", "note": "[Cu(H₂O)₆]²⁺ + C₆H₅O⁻ ⇌ [Cu(C₆H₅O)(H₂O)₅]⁺ + H₂O.", "ωB97M-V": 5.4, "PBE0-D3(BJ)": 4.7, "r²SCAN-D4": 4.8}, {"member": "Zn", "note": "[Zn(H₂O)₆]²⁺ + C₆H₅O⁻ ⇌ [Zn(C₆H₅O)(H₂O)₅]⁺ + H₂O.", "ωB97M-V": 3.5, "PBE0-D3(BJ)": 3.5, "r²SCAN-D4": 2.5, "CCSD(T)": 3.7}], "agreement": {"margin": 0.5, "all methods": {"on_each_member's_sign": {"agree": 4, "disagree": 0}, "on_each_pair's_order": {"agree": 4, "disagree": 0, "too_close_to_tell": 2}}, "PBE0-D3(BJ) against ωB97M-V": {"on_each_member's_sign": {"agree": 4, "disagree": 0}, "on_each_pair's_order": {"agree": 4, "disagree": 0, "too_close_to_tell": 2}, "mean_difference": 0.25, "mean_absolute_difference_as_percent_of_the_mean_size": 14.6, "mean_absolute_difference_in_changes_between_members_as_percent_of_their_mean_size": 65.3}, "r²SCAN-D4 against ωB97M-V": {"on_each_member's_sign": {"agree": 4, "disagree": 0}, "on_each_pair's_order": {"agree": 4, "disagree": 0, "too_close_to_tell": 2}, "mean_difference": -0.475, "mean_absolute_difference_as_percent_of_the_mean_size": 11.6, "mean_absolute_difference_in_changes_between_members_as_percent_of_their_mean_size": 31.6}}}, {"quantity": "log₁₀ K of binding, with no outer waters", "methods_and_checks": ["Single points in def2-TZVPD and SMD water, with any CCSD(T) in a local approximation (DLPNO) and near its basis limit, on B3LYP-D4's structures and vibrations of the lowest forms that a learned potential proposed, at 25 °C. Each species' form was chosen by ωB97M-V, allowing for outer waters, and so needn't be its lowest without them, or in another method. Against 553 binding constants that were measured, or follow from measured constants, ωB97M-V's values with no outer waters were 9.3 powers of ten off on average (185% of their mean size), with a mean error of +9.3. The other methods' average misses were: PBE0-D3(BJ) 10.0, r²SCAN-D4 10.1, LC-ωPBE-D3(BJ) 10.4, CCSD(T) 9.1 (on 188). Between like-charged cases that differ only in the ion or the ligand, the 2741 changes were off by 121% of their measured mean size, and 93% of the 1754 of a power of ten or more had the right sign. Within one oxidation state, the 2708 changes were off by 120% of their measured mean size, and 93% of the 1736 of a power of ten or more had the right sign. The check of ωB97M-V, whose marks were 2 powers of ten, 50% and 85%, was missed."], "members": [{"member": "Co", "note": "[Co(H₂O)₆]²⁺ + C₆H₅O⁻ ⇌ [Co(C₆H₅O)(H₂O)₅]⁺ + H₂O.", "ωB97M-V": 8.9, "PBE0-D3(BJ)": 8.8, "r²SCAN-D4": 9.5, "LC-ωPBE-D3(BJ)": 9.2}, {"member": "Ni", "note": "[Ni(H₂O)₆]²⁺ + C₆H₅O⁻ ⇌ [Ni(C₆H₅O)(H₂O)₅]⁺ + H₂O.", "ωB97M-V": 8.1, "PBE0-D3(BJ)": 8.1, "r²SCAN-D4": 8.2, "LC-ωPBE-D3(BJ)": 8.4}, {"member": "Cu", "note": "[Cu(H₂O)₆]²⁺ + C₆H₅O⁻ ⇌ [Cu(C₆H₅O)(H₂O)₅]⁺ + H₂O.", "ωB97M-V": 11.9, "PBE0-D3(BJ)": 12.2, "r²SCAN-D4": 14.4, "LC-ωPBE-D3(BJ)": 12.5}, {"member": "Zn", "note": "[Zn(H₂O)₆]²⁺ + C₆H₅O⁻ ⇌ [Zn(C₆H₅O)(H₂O)₅]⁺ + H₂O.", "ωB97M-V": 8.2, "PBE0-D3(BJ)": 8.0, "r²SCAN-D4": 7.8, "LC-ωPBE-D3(BJ)": 8.4, "CCSD(T)": 8.4}], "agreement": {"margin": 0.5, "all methods": {"on_each_member's_sign": {"agree": 4, "disagree": 0}, "on_each_pair's_order": {"agree": 5, "disagree": 0, "too_close_to_tell": 1}}, "PBE0-D3(BJ) against ωB97M-V": {"on_each_member's_sign": {"agree": 4, "disagree": 0}, "on_each_pair's_order": {"agree": 5, "disagree": 0, "too_close_to_tell": 1}, "mean_difference": 0.0, "mean_absolute_difference_as_percent_of_the_mean_size": 1.6, "mean_absolute_difference_in_changes_between_members_as_percent_of_their_mean_size": 13.2}, "r²SCAN-D4 against ωB97M-V": {"on_each_member's_sign": {"agree": 4, "disagree": 0}, "on_each_pair's_order": {"agree": 5, "disagree": 0, "too_close_to_tell": 1}, "mean_difference": 0.7, "mean_absolute_difference_as_percent_of_the_mean_size": 9.7, "mean_absolute_difference_in_changes_between_members_as_percent_of_their_mean_size": 76.0}, "LC-ωPBE-D3(BJ) against ωB97M-V": {"on_each_member's_sign": {"agree": 4, "disagree": 0}, "on_each_pair's_order": {"agree": 5, "disagree": 0, "too_close_to_tell": 1}, "mean_difference": 0.35, "mean_absolute_difference_as_percent_of_the_mean_size": 3.8, "mean_absolute_difference_in_changes_between_members_as_percent_of_their_mean_size": 9.9}}}, {"quantity": "the product's shortest bond from the centre to that ligand, in Å", "methods_and_checks": ["B3LYP-D4 in C-PCM water, with no outer waters. Each species' form was chosen by ωB97M-V, allowing for outer waters, and so needn't be its lowest without them, or in another method."], "members": [{"member": "Co", "note": "In [Co(C₆H₅O)(H₂O)₅]⁺.", "B3LYP-D4": 1.963}, {"member": "Ni", "note": "In [Ni(C₆H₅O)(H₂O)₅]⁺.", "B3LYP-D4": 2.002}, {"member": "Cu", "note": "In [Cu(C₆H₅O)(H₂O)₅]⁺.", "B3LYP-D4": 1.905}, {"member": "Zn", "note": "In [Zn(C₆H₅O)(H₂O)₅]⁺.", "B3LYP-D4": 1.983}]}]}